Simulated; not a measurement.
{"formula": "MgHg(SeO4)2", "space_group": "C2/m", "property": "band gap", "method": {"name": "HSE06, without phonons or spin–orbit coupling, but for the values that name the coupling", "program": "dft", "known_error": "In our tests on 150 semiconductors to which it gave 1 to 4 eV, HSE06 missed the measured gap by 0.3 eV on average, and was up to about 1 eV too narrow in ionic ones."}, "notes": ["HSE06's band edges were sought on its k-mesh, at points where the ground state's bands lie at or near their edges, and where its own levels pointed to a narrower gap. So a place that symmetry doesn't fix is usually taken from those bands, and is only rough.", "The change that spin–orbit coupling makes to the gap is from HSE06 made self-consistent with it.", "Coordinates of k are in the reciprocal axes of the conventional cell."], "values": {"band_gap_eV": 3.76, "gap_type": "indirect", "valence_top_at": "near k = (0.04, 0.68, −0.5)", "conduction_bottom_at": "Γ", "least_direct_gap_eV": 4.09, "least_direct_gap_at": "Γ", "band_gap_with_spin_orbit_eV": 3.72, "least_direct_gap_with_spin_orbit_eV": 4.09}, "structure": {"cell": {"a": 8.435, "b": 5.574, "c": 7.166, "beta": 94.19}, "sites": [["Mg", "2a", 0, 0, 0], ["Hg", "2c", 0, 0, 0.5], ["Se", "4i", 0.3462, 0, 0.7758], ["O", "4i", 0.2305, 0, 0.9459], ["O", "4i", 0.2533, 0, 0.5631], ["O", "8j", 0.0391, 0.2594, 0.2128]], "relaxed_in": "r²SCAN", "starting_structure": "a calculated one from the Alexandria database"}, "ground_state": {"method": "r²SCAN", "program": "dft", "energy_above_hull_meV_per_atom": 0, "band_gap_eV": 2.59, "band_gap_with_spin_orbit_eV": 2.54, "magnetic_order": "none"}, "run_times": {"this_property": ["HSE06 single point with band energies, 2 runs (12 atoms): 7 s (24 k-points, bands at 1 k-point) and 14 s (64 k-points, bands at 5 k-points) on 16 vCPUs.", "HSE06+SOC single point with band energies (12 atoms, 24 k-points, bands at 1 k-point): 49 s on 16 vCPUs (AMD EPYC).", "Together these used 19 vCPU-minutes."]}}